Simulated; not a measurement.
{"material": "anatase TiO₂ with 1 Pb for Ti and 1 O vacancy in 12 formula units, in the lowest arrangement found, stress-free", "wanted": "its permittivity, soft modes and gap, as a capacitor's dielectric", "series": ["anatase TiO₂ with 1 M for Ti and 1 O vacancy in 12 formula units, in the lowest arrangement found, stress-free: M changes", "anatase TiO₂ with n times 1 Pb for Ti and 1 O vacancy, in the lowest arrangement found, stress-free: the share changes"], "method": "Plane-wave PAW DFT in VASP 6.6.1 (a patched build, r10), at 0 K and without spin, in a neutral periodic cell, Ti₁₁PbO₂₃. It has a cutoff of 600 eV, mostly the GW potentials, a correction for Pulay stress, and 16 k-points, moved a quarter of a step off Γ. The learned potential PET-MAD relaxed all 16 distinct arrangements of the added and missing atoms. It then searched for distortions from 190 shaken starts, and PBEsol relaxed its lowest 4 minima and went on from the lowest. The arrangements had two searches, of which the second and longer favoured symmetric ones, and replaced the first only if PBEsol put it 3 meV per formula unit lower. Each functional relaxed the atoms and the lattice itself, and went on downhill wherever a vibration at Γ was unstable, alone or with a strain, whose stiffness was taken from the learned potential. So only distortions with this cell's period were tried. Force constants are by central differences: along all 102 directions in PBEsol, and along the soft and polar ones (19 in r²SCAN+rVV10 and 26 in the LDA) in the others, with PBEsol's between the rest. Optical permittivities and Born charges are by perturbation theory, which VASP doesn't have for meta-GGAs. So each permittivity that is labelled r²SCAN+rVV10 has that functional's structure and forces, but PBEsol's optical part and Born charges on that structure. For fields of 1 MV/cm, the atoms are relaxed at fixed strain under the field's forces on their zero-field Born charges, with the symmetry that the field leaves. Gaps are on a finer mesh through Γ. A hybrid's is for the r²SCAN+rVV10 structure, as PBEsol's gap there plus the hybrid's change from it on a coarse mesh. The dielectric-dependent hybrid is PBE0 with its share of exact exchange set to 1 over PBEsol's mean optical permittivity there.", "definitions": "Permittivities are relative and at fixed strain, for one domain with classical ions at 0 K, and have no part from moving walls, hopping defects or carriers. a, b and c are the conventional axes of the ideal anatase structure, as this cell deforms them. Where it shears them, values along a, b and c are along the three perpendicular directions that lie nearest to them. A mean is a third of the trace. A numerical range is for every force constant being 0.1 eV/Å² stiffer or softer, and a permittivity is given as over a value where a direction that carries a dipole is too flat to resolve. The permittivity between two fields is the change in electric displacement over the change in field, each applied to the relaxed cell. An axis's soft mode is the lowest transverse vibration that gives at least a tenth of the ions' permittivity along it, or else the one that gives most. Where several give about a tenth, a slight change in the forces can change which that is. A negative frequency is an imaginary one. A polar distortion is one that allows a polarisation which the ions on their ideal sites wouldn't, and may be only a dopant's off-centring. Shifts are from the nearest ideal sites, less the anions' mean shift. Their polarisation has no part from the electrons, and includes that of the atoms that move around a dopant or vacancy, which isn't ferroelectricity. Space groups hold within 0.012 Å, and coordinations are Hoppe's effective ones. A cell's framework is the bonds of the cations on Ti's sites, up to 1.3 times each one's mean length. The cell counts as its phase while it keeps most of the ideal framework's bonds, gains few others, and keeps roughly its shape, so it may be tilted, distorted, or rebuilt around a dopant.", "known_errors": ["Against measurements, where the first method is judged by marks that were set beforehand. In these checks alone, a cell with any polar distortion counts as having a 1/ε of 0, since none of the measured crystals is ferroelectric.", "1/ε of rutile, anatase, SnO₂ and GeO₂ at room temperature, in r²SCAN+rVV10, PBEsol and the LDA: 7 values are off by a mean 27%, 31% and 21%, or with signs −23%, −31% and −19% (mark 20%). That misses.", "1/ε of rutile, titanates and BaZrO₃ under 50 K, in r²SCAN+rVV10, PBEsol and the LDA: 6 values are off by a mean 32%, 49% and 31%, or with signs −27%, −49% and −2.7% (mark 20%). That misses.", "1/ε between undoped oxides or their axes, in r²SCAN+rVV10, PBEsol and the LDA: 20 changes are off by 23%, 24% and 26% of their mean size (mark 50%); the sign is right in 20, 20 and 20 of 20 (mark 80%). That passes. Scored again afterwards, with each polar cell's own permittivity: 20 changes are off by 24%, 26% and 26% of their mean size; the sign is right in 20, 19 and 20 of 20.", "1/ε with doping or alloying, in rutile, perovskites and MgO, where Al in rutile has only a sign, in r²SCAN+rVV10, PBEsol and the LDA: 7 changes are off by 132%, 122% and 136% of their mean size (mark 50%); the sign is right in 8, 5 and 7 of 10 (mark 80%). That misses. Scored again afterwards, with each polar cell's own permittivity: 7 changes are off by 62%, 72% and 63% of their mean size; the sign is right in 8, 6 and 7 of 10.", "SrTiO₃'s permittivity between ±1 MV/cm at room temperature, from a fit that is probably extrapolated, and which of two directions in rutile a field lowers more, in r²SCAN+rVV10, PBEsol and the LDA: 1 value is off by 39%, 54% and 17%, or with signs 39%, 54% and 17% (mark 30%); the sign is right in 1, 1 and 1 of 1 (mark 100%). That misses.", "Undoped oxides' soft modes at room temperature, in r²SCAN+rVV10, PBEsol and the LDA: 11 values are off by a mean 17%, 27% and 15%, or with signs −14%, −27% and −9% (mark 15%). That misses.", "Undoped oxides' lattice constants at room temperature, in r²SCAN+rVV10, PBEsol and the LDA: 12 values are off by a mean 0.2%, 0.3% and 1.2%, or with signs −0.2%, −0.3% and −1.2% (mark 0.5%). That passes.", "Undoped oxides' optical permittivity, which for the first method is PBEsol's on its structure, in r²SCAN+rVV10, PBEsol and the LDA: 7 values are off by a mean 15%, 16% and 15%, or with signs 15%, 16% and 15% (mark 10%). That misses.", "Undoped oxides' gaps, mostly optical ones, in HSE06, the dielectric-dependent hybrid, r²SCAN+rVV10, PBEsol and the LDA: 18 values are off by a mean 8%, 6%, 29%, 42% and 40%, or with signs −2.6%, 3.0%, −29%, −42% and −40% (mark 10%); 11 changes are off by 38%, 20%, 38%, 48% and 43% of their mean size (mark 50%); the sign is right in 10, 11, 10, 9 and 10 of 11 (mark 80%). That passes.", "A ferroelectric cell's permittivity is that of one frozen domain. So a dopant or strain that makes it more polar can lower it here, and yet raise it at room temperature, by bringing the Curie point nearer. No such permittivity has a check against measurements.", "A finer k-mesh moved a soft mode's force constant by up to 0.1 eV/Å² in rutile, anatase and SrTiO₃, which is about 3% of a permittivity of 100, and 30% of one of 1,000. Equivalent axes can differ by as much. Four cases were repeated whole on finer meshes, which moved their gaps by under 1%.", "In the first 63 repeats in Quantum ESPRESSO, with other potentials, PBEsol's 1/ε differed by a median 3%. Soft crystals differed more: KTaO₃'s permittivity was about 330 here and 2,500 there, and BaO's 109 and 75.", "A doped cell is one arrangement, and not an average over them. So the arrangement, and the cell's shape, can decide the sign of a change, and of a trend with the share.", "The learned potential slightly favours polar forms. Of the first 135 cells that were searched again from another seed, two ended lower, by 1 and 4 meV per formula unit. "], "doubts": ["Some of these results are doubtful; see the notes after them."], "static_permittivity_along_a_b_c": {"r²SCAN+rVV10": [44.1, 36.1, 26.7], "PBEsol": [47.2, 38.7, 28.1], "LDA": [39.8, 34.8, 25.9]}, "mean_static_permittivity": {"r²SCAN+rVV10": 35.6, "PBEsol": 38.0, "LDA": 33.5}, "optical_permittivity_along_a_b_c": {"PBEsol on the r²SCAN+rVV10 structure": [6.53, 6.27, 5.88], "PBEsol": [6.51, 6.28, 5.88], "LDA": [6.56, 6.39, 5.91]}, "along a (the most polarisable axis in PBEsol)": {"static_permittivity's_numerical_range": {"r²SCAN+rVV10": [43.3, 45.1], "PBEsol": [46.2, 48.3], "LDA": [39.2, 40.4]}, "permittivity_between_fields_of_±1_MV_per_cm": {"r²SCAN+rVV10": 44.0, "PBEsol": 46.5, "LDA": 39.6}, "polarisation_gained_in_each_field_uC_per_cm2": {"r²SCAN+rVV10": [3.89, 3.72], "PBEsol": [4.13, 3.92], "LDA": [3.45, 3.39]}, "energy_stored_in_each_field_J_per_cm3": {"r²SCAN+rVV10": [1.96, 1.84], "PBEsol": [2.07, 1.93], "LDA": [1.74, 1.69]}}, "soft_mode_along_a_b_c_per_cm": {"r²SCAN+rVV10": [264, 259, 346], "PBEsol": [254, 251, 335], "LDA": [266, 263, 278]}, "its_share_of_the_ions'_permittivity": {"r²SCAN+rVV10": [0.32, 0.11, 0.1], "PBEsol": [0.21, 0.12, 0.09], "LDA": [0.23, 0.21, 0.13]}, "the_cell's_lowest_and_highest_optical_vibration_per_cm": {"PBEsol": [58, 876]}, "gap_eV": {"r²SCAN+rVV10": 2.95, "PBEsol": 2.57, "LDA": 2.57, "HSE06": 4.05, "dielectric-dependent hybrid": 4.02}, "dielectric-dependent_hybrid's_share_of_exact_exchange": 0.161, "space_group": {"r²SCAN+rVV10": "P1, whose arrangement is itself polar", "PBEsol": "P1, whose arrangement is itself polar", "LDA": "P1, whose arrangement is itself polar"}, "a_b_c_A": {"r²SCAN+rVV10": [3.724, 3.486, 10.826], "PBEsol": [3.725, 3.481, 10.835], "LDA": [3.693, 3.445, 10.759]}, "angles_deg": {"r²SCAN+rVV10": [87.5, 90.0, 90.0], "PBEsol": [87.5, 90.0, 90.0], "LDA": [87.2, 90.0, 90.0]}, "volume_per_formula_unit_A3": {"r²SCAN+rVV10": 35.11, "PBEsol": 35.1, "LDA": 34.18}, "mean_polar_shift_of_Ti_along_a_b_c_A": {"r²SCAN+rVV10": [0.001, 0.048, -0.045], "PBEsol": [0.001, 0.049, -0.045], "LDA": [0.002, 0.051, -0.044]}, "polarisation_of_the_ions'_shifts_by_formal_charges_uC_per_cm2": {"r²SCAN+rVV10": 11.9, "PBEsol": 11.8, "LDA": 12.5}, "what_explains_them_in_r²SCAN+rVV10": {"by_element": {"Ti": {"mean_bond_A": 1.923, "shortest_bond_A": 1.757, "coordination": 5.4, "largest_shift_A": 0.86, "mean_PBEsol_born_charge_along_a_b_c_e": [6.32, 5.92, 5.4]}, "Pb": {"mean_bond_A": 2.317, "shortest_bond_A": 2.201, "coordination": 3.8, "largest_shift_A": 0.43, "mean_PBEsol_born_charge_along_a_b_c_e": [3.26, 2.66, 3.62]}, "O": {"largest_shift_A": 1.05, "mean_PBEsol_born_charge_along_a_b_c_e": [-3.17, -2.95, -2.74]}}, "framework's_bonds": {"ideal": 69, "lost": 3, "new": 2}, "cations_on_the_sites_beside_each_anion_vacancy": ["Pb Ti Ti"], "valence_edge": {"over_the_mean_potential_at_the_oxygen_cores_eV": 122.34, "elements'_shares": {"O": 0.85, "Pb": 0.08, "Ti": 0.06}}, "conduction_edge": {"over_the_mean_potential_at_the_oxygen_cores_eV": 125.3, "elements'_shares": {"Ti": 0.93, "O": 0.07}}}, "changes": {"from": "anatase TiO₂, stress-free", "1000 over the mean static permittivity": {"r²SCAN+rVV10": 7.1, "PBEsol": 7.0, "LDA": 7.5, "methods_agree_on_the_sign": "yes"}, "the permittivity between fields of ±1 MV/cm along the most polarisable axis": {"r²SCAN+rVV10": -13.3, "PBEsol": -16.1, "LDA": -13.5, "methods_agree_on_the_sign": "yes"}, "the gap, in eV": {"r²SCAN+rVV10": 0.4, "PBEsol": 0.43, "LDA": 0.46, "HSE06": 0.36, "dielectric-dependent hybrid": 0.52, "methods_agree_on_the_sign": "yes"}}, "r²SCAN+rVV10_structure": {"cell_A": [[7.448, 0.002, 0.001], [1.865, 5.334, 5.536], [1.86, -5.123, 5.289]], "fractional_positions": {"Ti": "0.9792 0.3488 0.7094; 0.0295 0.9748 0.9070; 0.0108 0.6727 0.2983; 0.4845 0.3499 0.7215; 0.3419 0.1071 0.5329; 0.5309 0.9710 0.9061; 0.5012 0.6836 0.3031; 0.3712 0.3926 0.1359; 0.3904 0.7225 0.7136; 0.8667 0.4360 0.0936; 0.8909 0.7431 0.6965", "Pb": "0.8589 0.1380 0.4136", "O": "0.0705 0.1211 0.6040; 0.0927 0.4403 0.1665; 0.3938 0.5351 0.8908; 0.2500 0.3191 0.6814; 0.4602 0.2145 0.9553; 0.5675 0.1187 0.6033; 0.3665 0.2187 0.3162; 0.4133 0.8635 0.4749; 0.2798 0.6193 0.2664; 0.3022 0.9672 0.8231; 0.4747 0.5470 0.5436; 0.1200 0.7682 0.7517; 0.4942 0.8550 0.1155; 0.8932 0.5464 0.8794; 0.7475 0.3331 0.6744; 0.9516 0.2222 0.9615; 0.6043 0.4391 0.1691; 0.9219 0.8547 0.4688; 0.7751 0.6372 0.2598; 0.7994 0.9540 0.8496; 0.9815 0.5448 0.5386; 0.6218 0.7676 0.7465; 0.0162 0.8651 0.1200"}}, "notes_on_the_results": {"doubts": ["The anatase cell is partly rebuilt, since its framework has 2 bonds that the ideal phase lacks."]}, "run_times": ["a search with the learned potential PET-MAD (35 atoms): 130 s on 16 vCPUs (Intel Xeon).", "a search with the learned potential PET-MAD (35 atoms): 302 s on 32 vCPUs (AMD EPYC).", "PBEsol relaxation in VASP, 5 runs (35 atoms): 435 to 1,110 s each on 32 vCPUs (AMD EPYC, Intel Xeon).", "PBEsol forces on displaced atoms in VASP, 17 runs (35 atoms): 1,246 to 2,591 s each on 32 vCPUs (AMD EPYC, Intel Xeon).", "r²SCAN+rVV10 relaxation in VASP (35 atoms): 1,285 s on 32 vCPUs (AMD EPYC).", "PBEsol permittivity and Born charges by perturbation theory in VASP, 2 runs (35 atoms): 2,868 to 3,359 s each on 32 vCPUs (AMD EPYC).", "r²SCAN+rVV10 forces on displaced atoms in VASP, 12 runs (35 atoms): 732 to 2,352 s each on 32 vCPUs (AMD EPYC, Intel Xeon).", "r²SCAN+rVV10 relaxation under constant forces in VASP, 2 runs (35 atoms): 1,601 to 2,308 s each on 32 vCPUs (AMD EPYC).", "r²SCAN+rVV10 levels on a fine mesh in VASP (35 atoms): 592 s on 32 vCPUs (Intel Xeon).", "PBEsol relaxation under constant forces in VASP, 2 runs (35 atoms): 523 to 816 s each on 32 vCPUs (AMD EPYC).", "PBEsol levels on a fine mesh in VASP, 2 runs (35 atoms): 376 to 431 s each on 32 vCPUs (AMD EPYC).", "LDA relaxation in VASP (35 atoms): 1,020 s on 32 vCPUs (AMD EPYC).", "LDA forces on displaced atoms in VASP, 8 runs (35 atoms): 361 to 1,283 s each on 32 vCPUs (AMD EPYC, Intel Xeon).", "LDA permittivity and Born charges by perturbation theory in VASP (35 atoms): 2,089 s on 32 vCPUs (AMD EPYC).", "LDA relaxation under constant forces in VASP, 2 runs (35 atoms): 562 to 592 s each on 32 vCPUs (AMD EPYC).", "LDA levels on a fine mesh in VASP (35 atoms): 571 s on 32 vCPUs (AMD EPYC).", "HSE06 single point in VASP (35 atoms): 992 s on 32 vCPUs (AMD EPYC).", "dielectric-dependent hybrid single point in VASP (35 atoms): 813 s on 32 vCPUs (AMD EPYC)."]}